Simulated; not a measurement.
{"formula": "CoRh2", "space_group": "P-3m1", "property": "Bader charges", "method": {"name": "r²SCAN, with Bader's analysis of the density", "program": "our DFT code", "known_error": "In our tests on over 100 crystals, our DFT code's and VASP's mean charges of an element differed by 0.01 e in the median, and by about 0.3 e at most, in perchlorates, where our DFT code's match a calculation with all the electrons."}, "notes": ["A Bader charge is not an oxidation state: in a salt it's usually smaller, and in an alloy it also counts how the atoms share the space.", "Our own script averages the atoms' charges, and gives any maximum of the density on a bond between two like atoms of a non-metal or metalloid to those atoms.", "Electrons between the atoms, as in an electride, count as an atom's unless the density has a maximum there.", "The remaining notes are on the crystal's structure and ground state.", "r²SCAN puts the magnetic metals Cr, Fe and Co too low in energy beside many of their compounds, so one that has been made can seem unstable, most of all where that element is among its competing phases.", "r²SCAN can give a metal moments that are too large, or that the real one lacks, and can choose the wrong order."], "structure": {"cell": {"a": 2.651, "c": 6.399}, "sites": [["Co", "1a", 0, 0, 0], ["Rh", "2d", "1/3", "2/3", 0.3214]], "relaxed_in": "r²SCAN", "starting_structure": "a calculated one from the Alexandria database"}, "values": {"mean_charges_e": {"Co": 0.34, "Rh": -0.17}, "mean_basin_volumes_Å3": {"Co": 10.7, "Rh": 14.2}}, "ground_state": {"method": "r²SCAN", "program": "our DFT code", "energy_above_hull_meV_per_atom": 55, "magnetic_order": "antiferromagnetic"}, "run_times": {"this_property": ["Our DFT code, r²SCAN single point with Bader charges (6 atoms, 1,444 k-points, spin-polarised): 48 s on 4 vCPUs (Intel Xeon)."]}}